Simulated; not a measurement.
{"formula": "VCl3", "space_group": "R-3", "property": "relaxed structure and ground state", "method": {"name": "PBE", "program": "dft", "in_general": "The crystal is relaxed with density functional theory in a plane-wave PAW code, using PBE, a GGA functional, with spin. DFT starts from a learned potential's guess (PET-MAD or PET-OMat) where that lies near the starting structure, and from the starting structure too where the guess goes far. A few collinear magnetic orders are tried wherever a moment survives, and the relaxation keeps the starting symmetry unless such an order lowers it. All this is at 0 K, for perfectly ordered crystals, without zero-point energy, spin–orbit coupling, a Hubbard U or long-range dispersion forces.", "caveats": ["The ground state's runs didn't search the filling of the open d or f shell, so a state of lower energy, perhaps with a gap, may have been missed."]}, "caution": "Some of these results are doubtful; see the notes after them.", "structure": {"cell": {"a": 6.248, "c": 20.1}, "sites": [["V", "6c", 0, 0, 0.1667], ["Cl", "18f", 0, 0.3784, 0.4323]], "relaxed_in": "PBE", "starting_structure": "a measured one from the Crystallography Open Database", "before_relaxation": {"space_group": "R-3", "cell": {"a": 6.012, "c": 17.34}, "sites": [["V", "6c", 0, 0, 0.1667], ["Cl", "18f", 0, 0.3333, 0.422]]}}, "values": {"volume_Å3_per_atom": 28.31, "density_g_per_cm3": 2.31, "formation_energy_eV_per_atom": -1.301, "band_gap_eV": 0.0, "magnetic_order": "ferromagnetic", "net_spin_moment_μB_per_formula_unit": 2.0, "largest_atomic_spin_moment_μB": 1.75}, "measured": ["Measured at an unlisted temperature: a = 6.012 Å and c = 17.340 Å (Klemm and Krose, Zeitschrift für anorganische und allgemeine Chemie 253, 218, 1947; COD 1536707). Cells that old were often given in kX units, and so may be 0.2% too short. The relaxed volume is 25.2% larger. In the measured cell, the relaxed fractional coordinates put the farthest atom 0.33 Å from its measured place."], "notes_on_the_results": {"notes": ["Relaxed VCl₃: space group R-3, 8 atoms in the primitive cell, 28.31 Å³ per atom, 2.31 g/cm³", "Neighbours: V has 6 Cl at 2.38 Å [VCl₆ octahedron, angles 82 to 98°]. Cl has 2 V at 2.38 Å (98° apart). The shortest V–V distance is 3.61 Å.", "The strongest bonds, judged by their lengths, form layers, and the shortest contact between those is Cl–Cl at 4.44 Å.", "DFT ends in this structure both from the starting structure and from a learned potential's guess.", "Formation energy: −1.301 eV per atom, from bcc V (space group Im-3m) and Cl₂ molecules.", "Magnetism: undecided, since the lowest states are too close to rank with confidence. One has opposed spins and no net moment, and the results here are for another, which is ferromagnetic, with a net moment of 2.00 μB per formula unit (μ₀M = 0.206 T). The moments within atomic spheres, whose radii are about 0.4 of each atom's shortest bond and so grow with it, are V 1.75 μB.", "This is the lowest state found from 19 collinear starts. On the structure relaxed from parallel spins, rougher runs with fewer k-points give the states these energies in meV per V, by the share of V–V pairs that are opposed: parallel, 0; none at 3.61 Å, all at 6.70 Å and none at 7.21 Å, +0.3; 1/3 at 3.61 Å, all at 6.70 Å and 2/3 at 7.21 Å, +38; 1/3 at 3.61 Å, none at 6.70 Å and all at 7.21 Å, +41; all at 3.61 Å, all at 6.70 Å and all at 7.21 Å, +162. With the full k-points, and relaxed only where that promised a gain, the best other state lies 0.3 meV per V higher. The list leaves out further states, from +41 up.", "The V ions lie on a symmetry axis with their d level partly filled. Uniform strains that split it led to no clearly lower state, but no run started from a Jahn–Teller distortion that alternates from ion to ion. So PBE could have missed a gap that needs such a distortion, or an order of the orbitals or charges.", "Band gap (PBE): none, or under 0.05 eV, as the valence and conduction bands touch or nearly do. They are at most 0.01 eV apart, and the search goes no further. The density of states at the Fermi level, averaged over about 0.1 eV, is 0.65 per eV per atom. Its spin polarisation is 100%, in favour of the majority spin. It is a half-metal: the minority spin has a gap of 3.72 eV, with the Fermi level 2.27 eV above the gap's lower edge."], "on_the_method": {"caveats": ["Its layers, chains or molecules are all but unbound in this functional, so its volume probably depends on where the relaxation stopped."]}}, "run_times": {"this_calculation": ["PBE single point, 19 runs: from 5 s (8 atoms, 100 k-points, spin-polarised, light settings) to 18 s (8 atoms, 4×4×4 k-mesh, spin-polarised, light settings) on 4 vCPUs (Intel Xeon), summing to 3.0 min.", "PBE single point, 6 runs (spin-polarised, light settings): from 4 s (16 atoms, 54 k-points) to 8 s (32 atoms, 32 k-points) on 16 vCPUs, summing to 31 s.", "PBE relaxation, 4 runs (spin-polarised): from 9 s (8 atoms, 200 k-points, 10 steps) to 18 s (8 atoms, 8×8×8 k-mesh, 2 steps) on 16 vCPUs, summing to 54 s.", "PBE relaxation, 2 runs (8 atoms, spin-polarised): 7 s (81 k-points, 2 steps) and 19 s (98 k-points, 10 steps) on 4 vCPUs (Intel Xeon).", "PBE single point with band energies, 2 runs (8 atoms, 8×8×8 k-mesh, spin-polarised): 7 s (bands at 60 k-points) and 9 s (bands at 247 k-points) on 16 vCPUs (AMD EPYC).", "Together these used 41 vCPU-minutes."]}}